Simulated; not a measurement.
{"formula": "ZnTi(SO4)3", "space_group": "R3c", "property": "dielectric response", "method": {"name": "r²SCAN perturbation theory, at 0 K", "program": "dft", "known_error": "In our tests against measurements, in r²SCAN, electronic permittivities under 5, in transition metals' compounds, were typically 10% off (4 crystals), and static ones under 20 were 4% off (85, mostly measured at room temperature)."}, "notes": ["The indices and the reflectance, at normal incidence, hold well below the gap and above the vibrations, and the polarisability is by Clausius and Mossotti's relation. A single permittivity is a mean over directions, and the single index and the reflectance follow from the mean electronic permittivity. The principal indices are listed lowest first, and the birefringence is their spread.", "Tensors have x along a and y in the plane of a and b, and a Born tensor is that of the atom at its site's listed position, with a row for each direction of the field. An element's sites are numbered in the structure's order.", "The listed frequencies are harmonic, at Γ and transverse, with each degenerate set given once. Stability away from Γ wasn't calculated.", "The static permittivity is for a cell that keeps its shape, so it leaves out any part from a piezoelectric strain.", "The remaining notes are on the crystal's structure and ground state.", "The gap in r²SCAN is typically 20 to 30% too narrow, by our tests."], "caution": "The crystal's structure or ground state is in some doubt; see the notes after the results.", "structure": {"cell": {"a": 8.233, "c": 23.544}, "sites": [["Zn", "6a", 0, 0, 0.0058], ["Ti", "6a", 0, 0, 0.2018], ["S", "18b", -0.0035, 0.2861, 0.1033], ["O", "18b", 0.0785, 0.2272, 0.0591], ["O", "18b", 0.0653, 0.2146, 0.7492], ["O", "18b", 0.1208, 0.4772, 0.1209], ["O", "18b", 0.1785, 0.4498, 0.8199]], "relaxed_in": "r²SCAN", "starting_structure": "a calculated one from the Materials Project"}, "values": {"static_permittivity": 13.2, "electronic_permittivity": 3.16, "ionic_permittivity": 10.0, "refractive_index": 1.78, "principal_refractive_indices": [1.769, 1.769, 1.795], "birefringence": 0.026, "reflectance_below_the_gap": 0.078, "electronic_polarisability_Å3_per_formula_unit": 23.0, "static_permittivity_tensor": [[12.5, 0, 0], [0, 12.5, 0], [0, 0, 14.5]], "electronic_permittivity_tensor": [[3.13, 0, 0], [0, 3.13, 0], [0, 0, 3.22]], "born_charges_e": [{"site": "Zn", "mean": 2.68, "tensor": [[2.63, -0.14, 0], [0.14, 2.63, 0], [0, 0, 2.78]]}, {"site": "Ti", "mean": 6.4, "tensor": [[6.22, 0.52, 0], [-0.52, 6.22, 0], [0, 0, 6.75]]}, {"site": "S", "mean": 4.6, "tensor": [[4.94, -0.45, 1.52], [-0.78, 4.18, -0.71], [1.36, -0.28, 4.68]]}, {"site": "O1", "mean": -1.49, "tensor": [[-1.54, 0.44, 0.44], [0.37, -1.22, -0.32], [0.3, -0.36, -1.71]]}, {"site": "O2", "mean": -2.39, "tensor": [[-1.33, 0.98, 0.62], [1.15, -3.79, -1.78], [0.84, -1.98, -2.05]]}, {"site": "O3", "mean": -1.57, "tensor": [[-1.14, -0.39, -0.4], [-0.27, -2.27, -0.51], [-0.39, -0.65, -1.29]]}, {"site": "O4", "mean": -2.18, "tensor": [[-1.27, -0.59, -0.68], [-0.86, -2.47, -1.84], [-0.92, -1.6, -2.8]]}], "infrared_active_frequencies_cm-1": [61, 88, 110, 112, 120, 127, 129, 136, 150, 167, 173, 174, 194, 206, 213, 221, 252, 256, 266, 284, 302, 336, 408, 433, 444, 449, 457, 460, 563, 570, 577, 599, 626, 627, 647, 648, 663, 909, 921, 929, 1006, 1025, 1080, 1141, 1158, 1228, 1235, 1265, 1269], "permittivity_that_each_adds": [0.0, 0.01, 0.12, 0.05, 0.02, 0.01, 0.12, 0.25, 0.14, 0.13, 0.0, 0.02, 0.08, 1.47, 0.72, 1.14, 0.77, 0.17, 0.19, 1.77, 1.16, 0.48, 0.0, 0.01, 0.0, 0.01, 0.01, 0.0, 0.02, 0.05, 0.01, 0.0, 0.01, 0.01, 0.01, 0.0, 0.01, 0.08, 0.31, 0.37, 0.03, 0.05, 0.0, 0.02, 0.06, 0.01, 0.03, 0.06, 0.02], "other_optical_frequencies_cm-1": [64, 141, 160, 193, 212, 254, 330, 348, 446, 470, 586, 617, 667, 1020, 1160, 1188, 1344], "highest_polar_longitudinal_frequency_cm-1": 1307}, "ground_state": {"method": "r²SCAN", "program": "dft", "energy_above_hull_meV_per_atom": 0, "magnetic_order": "none"}, "notes_on_the_results": {"notes": ["Of the 10.0 that the ions add to the mean permittivity, 1.77 comes from the vibration at 284 cm⁻¹ (kinetic energy 75% O and 22% Ti), 1.47 from that at 206 cm⁻¹ (58% O, 29% Ti and 11% S) and 1.16 from that at 302 cm⁻¹ (74% O and 19% Ti). The lowest vibration that adds 0.1 or more is at 110 cm⁻¹ (45% O, 34% Zn and 19% S), and adds 0.12. The polar vibrations' mean frequency, weighted by what each adds and taken over inverse squares, is 234 cm⁻¹.", "The lowest optical vibration's kinetic energy is 85% O, and the highest one's 58% O and 42% S.", "The remaining notes are on the crystal's structure and ground state.", "The crystal's relaxation moved far from the starting structure."]}, "run_times": {"this_property": ["r²SCAN DFPT Γ-point phonons, permittivity and Born charges with their ground state (34 atoms, 50 k-points, further k-points of its own for the field's response): 4.0 min on 16 vCPUs (Intel Xeon)."]}}